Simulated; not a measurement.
{"formula": "RbCdFeBr5", "space_group": "C2/c", "property": "electric field gradients and quadrupole couplings", "method": {"name": "r²SCAN+U+rVV10 (U = 2.5 eV on Fe)", "program": "dft", "known_error": "In our tests on 74 crystals, none a known magnet or with a U, 83 quadrupole couplings lay typically 10% from the measured ones, but small ones can be far off, and in four salts with nearly degenerate d orbitals Fe's Mössbauer splittings were mostly 1.6 to 3 times too large."}, "notes": ["The gradients are for atoms at rest. Vzz is the tensor's principal value of largest size. A coupling is the size of eQVzz/h, for the isotope's tabulated quadrupole moment Q (Stone, IAEA, INDC(NDS)-0833, 2021). A site's number counts its element's sites in the structure's order.", "The gradients are those of the magnetic state, whose order, uneven filling of the orbitals or slight distortion can give a site a gradient or an asymmetry that the structure's symmetry forbids. Where it makes a site's atoms differ, the largest is given. An NQR line leaves out the hyperfine field of that order, which would split it.", "The remaining notes are on the crystal's structure and ground state.", "In our tests on five chlorides and bromides, the gap in r²SCAN with a U was up to 1.5 eV too narrow.", "r²SCAN+U+rVV10 can choose the wrong magnetic order, or give one to a crystal that really has none."], "caution": "The crystal's structure or ground state is in some doubt; see the notes after the results.", "structure": {"cell": {"a": 9.199, "b": 12.371, "c": 9.744, "beta": 111.22}, "sites": [["Rb", "4e", 0, 0.3543, 0.25], ["Cd", "4a", 0, 0, 0], ["Fe", "4e", 0, 0.6848, 0.25], ["Br", "4e", 0, 0.0827, 0.25], ["Br", "8f", 0.1195, 0.204, 0.6102], ["Br", "8f", 0.1846, 0.4244, 0.951]], "relaxed_in": "r²SCAN+U+rVV10 (U = 2.5 eV on Fe)", "starting_structure": "a calculated one from the Alexandria database"}, "values": {"sites": {"Rb": {"Vzz_1e21_V_per_m2": 3.53, "asymmetry": 0.17, "isotope": "87Rb", "quadrupole_coupling_size_MHz": 11.4, "highest_NQR_line_MHz": 5.73}, "Cd": {"Vzz_1e21_V_per_m2": -8.23, "asymmetry": 0.71}, "Fe": {"Vzz_1e21_V_per_m2": 18.3, "asymmetry": 0.1}, "Br1": {"Vzz_1e21_V_per_m2": 26.6, "asymmetry": 0.57, "Vzz_axis": "along c", "isotope": "79Br", "quadrupole_coupling_size_MHz": 199, "highest_NQR_line_MHz": 104}, "Br2": {"Vzz_1e21_V_per_m2": 18.1, "asymmetry": 0.53, "Vzz_axis": "at 25° to its shortest bond (to Fe)", "isotope": "79Br", "quadrupole_coupling_size_MHz": 135, "highest_NQR_line_MHz": 70.7}, "Br3": {"Vzz_1e21_V_per_m2": 19.0, "asymmetry": 0.43, "Vzz_axis": "at 17° to its shortest bond (to Fe)", "isotope": "79Br", "quadrupole_coupling_size_MHz": 142, "highest_NQR_line_MHz": 73.3}}}, "ground_state": {"method": "r²SCAN+U+rVV10", "program": "dft", "energy_above_hull_meV_per_atom": 58, "magnetic_order": "antiferromagnetic"}, "notes_on_the_results": {"notes": ["By Löwdin's projections, Br1's p orbital along the axis of Vzz holds 1.76 electrons, and the two across it 1.94 each on average; Br2's p orbital along the axis of Vzz holds 1.79 electrons, and the two across it 1.92 each on average; Br3's p orbital along the axis of Vzz holds 1.79 electrons, and the two across it 1.93 each on average. These counts move charge from anions to cations, so they compare only between sites with like neighbours, and to about 0.03 electron. In our tests an imbalance of under 0.2 electron followed the gradient poorly.", "The remaining notes are on the crystal's structure and ground state.", "The electrons with a U may settle in several states, and this is the lowest that a search found in this cell."]}, "run_times": {"this_property": ["r²SCAN+U+rVV10 single point with electric field gradients (32 atoms, 48 k-points, spin-polarised): 2.0 min on 16 vCPUs (Intel Xeon).", "r²SCAN+U+rVV10 single point (32 atoms, 48 k-points, spin-polarised): 93 s on 16 vCPUs (Intel Xeon).", "Together these used 57 vCPU-minutes."]}}